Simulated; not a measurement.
{"formula": "AsP5", "space_group": "Cm", "property": "point defect", "of": {"defect": "C on P's site", "site": ["P", "2a", 0.6025, 0, 0.701]}, "method": {"name": "r²SCAN+rVV10 supercell at one k-point, searched from several starting structures in PBEsol, corrected for its size, and set against HSE06's band edges", "program": "VASP 6.6.1, with our DFT code for the band edges and the permittivity, and pydefect 0.10.1 for the correction", "known_error": "Twenty-four acceptors' levels were 0.26 eV from measured ones on average, and mostly too deep; formation energies were 0.5 eV off for Schottky and Frenkel pairs, nearly all in halides, and a like calculation of neutral oxygen vacancies was 0.8 eV off."}, "notes": ["Only the nearest neighbours are listed, so longer bonds may be left out."], "caution": "Some of these results are doubtful; see the notes after them.", "structure": {"cell": {"a": 10.765, "b": 3.351, "c": 8.118, "beta": 121.87}, "sites": [["As", "2a", 0, 0, 0], ["P", "2a", 0.0369, 0, 0.4886], ["P", "2a", 0.2589, 0, 0.1387], ["P", "2a", 0.4263, 0, 0.7675], ["P", "2a", 0.6025, 0, 0.701], ["P", "2a", 0.7919, 0, 0.3449]], "relaxed_in": "r²SCAN+rVV10", "starting_structure": "a calculated one from the Alexandria database"}, "values": {"host_band_gap_eV": 0.77, "stable_charges": [0, -1], "transition_levels": [{"charges": "0/-1", "above_valence_band_eV": 0.05, "below_conduction_band_eV": 0.72, "kind": "shallow acceptor"}], "formation_energy_with_fermi_level_at_valence_band_top_eV": {"0": 2.14, "-1": 2.2}, "formation_energy_with_fermi_level_in_mid_gap_eV": 1.81, "growth_for_these_energies": {"favours_the_defect": "most", "chemical_potentials_from_elements_at_0_K_eV": {"C": 0.0, "P": 0.0}, "in_equilibrium_with": ["the phases into which the crystal would decompose, in its place", "elemental C", "elemental P"]}}, "ground_state": {"method": "r²SCAN+rVV10", "program": "our DFT code", "energy_above_hull_meV_per_atom": 30, "magnetic_order": "none"}, "notes_on_the_results": {"notes": ["Charges from +1 to −1 were calculated, in a supercell of 48 atoms whose images lie 10.5 Å apart. There, at one mean-value k-point, away from Γ, VASP relaxed ten defect structures with PBEsol, and then, with r²SCAN+rVV10, the best at each charge that the defect held. A relaxation stops, often at its first step in the second functional, once it is predicted to gain under 4 meV more in the first or 8 meV in the second, and that gain is counted. One that runs out of steps may have up to 50 meV left. The size correction (after Kumagai and Oba) uses a static permittivity of 8.3 to 12.9 by axis, from our DFT code's perturbation theory with r²SCAN. That functional gives this crystal a direct gap of only 0.41 eV, so the permittivity is a rough one, from a coarse k-mesh that avoids the points of high symmetry. Of three sites it is on the one that is lowest at a charge of −1, by 0.05 and 0.57 eV in PBEsol. Its other charges were started only there, and on another site its levels may differ. Of the five sites that P has, only three were calculated.", "Aligned by the mean electrostatic potential, HSE06's valence-band top lies 0.20 eV below r²SCAN+rVV10's, and its conduction-band bottom 0.16 eV above r²SCAN+rVV10's, whose gap is 0.42 eV with the supercell's settings. Unless it is said below, a deep level stays put while those edges move, so its depth changes by that edge's shift.", "The level (0/−1) is shallow: no deeper state of its hole was found by a search that began in PBEsol, and a hydrogen-like model with a calculated band mass of 0.46 free-electron masses binds it by roughly 0.053 eV.", "At a charge of −1, it has 3 P at 1.80 Å, where P had 3 P at 2.23 Å, and lies 0.5 Å off the site.", "These energies put the crystal 30 meV per atom above its competing phases of other formulas, so it is taken as level with them, which narrows the chemical potentials' range or fixes them.", "With the Fermi level at the valence-band top, the formation energy is 2.49 eV at a charge of +1. By these runs that charge is never stable, and in a larger cell the defect may not keep it.", "The remaining notes are on the crystal's structure and ground state.", "In r²SCAN+rVV10, a gap as narrow as this crystal's is often half the real one, or less."]}, "run_times": {"this_property": ["Our DFT code, r²SCAN single point, 2 runs (6 atoms): 6 s (81 k-points) and 12 s (300 k-points) on 4 vCPUs (AMD EPYC).", "Our DFT code, r²SCAN single point with band energies (6 atoms, 200 k-points, bands at 285 k-points): 12 s on 16 vCPUs (AMD EPYC).", "Our DFT code, r²SCAN single point with band energies (6 atoms, 200 k-points, bands at 16 k-points): 11 s on 4 vCPUs (AMD EPYC).", "Our DFT code, HSE06 single point with band energies (6 atoms, 135 k-points, bands at 5 k-points): 1.9 min on 16 vCPUs (Intel Xeon).", "Our DFT code, r²SCAN single point with band energies (6 atoms, 144 k-points, bands at 4 k-points): 5 s on 4 vCPUs (AMD EPYC).", "Our DFT code, r²SCAN DFPT permittivity and Born charges with their ground state (6 atoms, 81 k-points): 38 s on 16 vCPUs (AMD EPYC).", "Our DFT code, r²SCAN DFPT Γ-point phonons with their ground state (6 atoms, 81 k-points): 2.4 min on 16 vCPUs (AMD EPYC).", "pydefect, finite-size charge corrections, 11 runs: 2 to 4 s each on 4 vCPUs (AMD EPYC), summing to 29 s.", "Its runs, timed or not, include those on the perfect crystal, and any on an element, but not those behind its hull of competing phases."]}}